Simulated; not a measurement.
{"formula": "BeMoF5", "space_group": "C2/c", "property": "Bader charges", "method": {"name": "r²SCAN+U (U = 2.7 eV on Mo), with Bader's analysis of the density", "program": "our DFT code", "known_error": "In our tests on over 100 crystals, our DFT code's and VASP's mean charges of an element differed by 0.01 e in the median, and by about 0.3 e at most, in perchlorates, where our DFT code's match a calculation with all the electrons."}, "notes": ["Sites are numbered by element in the order of the structure's list, and are given only where an element's atoms differ by 0.05 e or more.", "A Bader charge is not an oxidation state: in a salt it's usually smaller, and in an alloy it also counts how the atoms share the space.", "Our own script averages the atoms' charges, and gives any maximum of the density on a bond between two like atoms of a non-metal or metalloid to those atoms.", "The remaining notes are on the crystal's structure and ground state.", "The gap in r²SCAN+U may be too narrow, but a U on Mo or W can also open a gap in a crystal that is really a metal.", "r²SCAN+U can choose the wrong magnetic order, or give one to a crystal that really has none."], "structure": {"cell": {"a": 7.752, "b": 7.176, "c": 7.628, "beta": 119.08}, "sites": [["Be", "4e", 0, 0.1466, 0.25], ["Mo", "4c", 0.25, 0.25, 0], ["F", "4e", 0, 0.6569, 0.25], ["F", "8f", 0.1072, 0.2702, 0.1677], ["F", "8f", 0.1514, 0.0209, 0.4224]], "relaxed_in": "r²SCAN+U (U = 2.7 eV on Mo)", "starting_structure": "a calculated one from the Alexandria database"}, "values": {"mean_charges_e": {"Be": 1.79, "Mo": 2.24, "F": -0.81}, "charges_of_unlike_sites_e": {"F1": -0.74, "F2": -0.82, "F3": -0.83}, "mean_basin_volumes_Å3": {"Be": 1.3, "Mo": 13.0, "F": 15.7}}, "ground_state": {"method": "r²SCAN+U", "program": "our DFT code", "energy_above_hull_meV_per_atom": 14, "magnetic_order": "antiferromagnetic"}, "run_times": {"this_property": ["Our DFT code, r²SCAN+U single point with Bader charges (14 atoms, 243 k-points, spin-polarised): 15 s on 16 vCPUs (AMD EPYC)."]}}